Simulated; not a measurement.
{"title": "First ligand exchange, on hydroxylated α-Al₂O₃(0001), with 15.3 bridging OH per nm²: SiMe₃(NMe₂) binds at O–H and loses NMe₂ as HNMe₂", "sort": "first ligand exchange", "process": "Steps of this sort occur in an inhibitor's adsorption for area-selective deposition. These molecules and this surface are one of many combinations that were calculated for comparison, and need not be a working process.", "equation": "O–H* + SiMe₃(NMe₂) → O–SiMe₃* + HNMe₂", "notation": "A star marks what is bound to the surface. Me is methyl and NMe₂ is dimethylamido.", "surface": "hydroxylated α-Al₂O₃(0001), with 15.3 bridging OH per nm²", "molecules": ["SiMe₃(NMe₂), (dimethylamino)trimethylsilane (DMATMS)", "HNMe₂, dimethylamine"], "series": [{"series": "on several surfaces: SiMe₃(NMe₂) binds at X–H and loses NMe₂ as HNMe₂", "what_changes": "the surface", "here": "hydroxylated α-Al₂O₃(0001), with 15.3 bridging OH per nm²"}, {"series": "on hydroxylated α-Al₂O₃(0001), with 15.3 bridging OH per nm²: SiMe₃L binds at O–H and loses L as HL", "what_changes": "the ligand L", "here": "NMe₂"}, {"series": "on hydroxylated α-Al₂O₃(0001), with 15.3 bridging OH per nm²: a precursor of Si binds at O–H and loses NMe₂ as HNMe₂", "what_changes": "the rest of the precursor", "here": "SiMe₃(NMe₂)"}], "method": {"slab": "The slab was cut from the bulk crystal, with 4 Al–O₃–Al layers, of which the lowest is held. Each outer Al was replaced by three H. Its back is bare and relaxed. The cell has r²SCAN+rVV10's own lattice constants. For this record DFT relaxed all but the 35 held atoms of the slab's 154 (Al₄₉H₂₁O₈₄), in a periodic cell of 12.58 by 12.58 Å at 120° (1.37 nm²) that is 25 Å high.", "dft": "Plane-wave PAW DFT in our DFT code, with a cutoff of 540 eV (around which the plane waves fade out), the Γ point alone, Gaussian smearing of 0.01 eV and a dipole correction. Each gas is one molecule in a box, at the same cutoff. Structures were converged on r²SCAN+rVV10's own forces, to 0.03 eV/Å unless a doubt says otherwise, by our optimiser, in which a learned potential only chooses the next point. Each energy is then a single point with a search for lower electronic states, magnetic ones included. The values in HSE06-D3(BJ), rev-vdW-DF2, RPBE and ωB97M-V are such single points on r²SCAN+rVV10's structures, and not those methods' own minima or saddles. RPBE has no dispersion term, so can put a state that dispersion binds, as it does a large adsorbed molecule, far too high.", "search": "Paths were searched with the potential PET-MAD (PET-MAD-S 1.6, learned from r²SCAN without spin), with D3(BJ) added. From 9 choices of reacting atoms it relaxed 332 poses with the bonds half made, tried to climb from 48 of them to saddles, and drove the bonds from 30 other starts, and found 51 paths, repeats included. The choices were of these sorts: at an OH bonded to two Al, with that group's own hydrogen; at an OH bonded to two Al, with the proton of a neighbour, an OH bonded to two Al. A second learned potential made 165 further searches for saddles and relaxed 200 poses of the adsorbed gas. 7 of the lowest paths were then tried in DFT. The record gives one that runs downhill from the gas if there is one, and otherwise the lowest, preferring those without side reactions. A lower path, or another reaction altogether, may exist. Any barrier between the gas and the path's start wasn't searched for in DFT.", "zero_point_terms": "They are harmonic, from the vibrations of 11 atoms at and around the reacting bonds, with all the others held. Each is for r²SCAN+rVV10's own states, and needn't suit a method whose value is between others. None is given for a value whose free molecule isn't wholly among those atoms.", "warnings": "The optimiser's points go through the program's interface for dynamics, which can warn of a trajectory's energy whenever the search jumps to an unrelated structure. A real change of electronic state at a given structure shows against its single point, and is then listed as a doubt."}, "known_errors": ["This sort of step missed our check against measurements. Against 4 measured apparent activation energies, of silanes with silica's OH and of water with Al–CH₃, with zero-point terms added, r²SCAN+rVV10 was off by 0.27 eV on average (31% of their mean size), and too low in 2. On the same structures the error was 0.26 eV (30%) in HSE06-D3(BJ), 0.28 eV (33%) in rev-vdW-DF2, 0.48 eV (56%) in RPBE. Of 5 differences over 0.3 eV between those cases, r²SCAN+rVV10 had the right sign in 3, and was off by 0.45 eV (55%) on average. One reference was measured in supercritical CO₂, and one is our slope through two measured rates. No barrier of a metal precursor, or on a nitride, was checked. As a rough test of energies, one molecule's ligand exchanges in r²SCAN+rVV10 released this share of a whole cycle's measured heat, which includes the film's condensation: 72% for Al₂O₃.", "In 97 random steps of this kind, searched with one potential, a second search with twice the tries found a path more than 0.1 eV lower, or one with no barrier, in 16, where barriers averaged 0.9 eV. Three slower ones hadn't ended, and neither search can find a mechanism that wasn't among its routes.", "On our structures, mostly of non-metals, VASP's single points repeated 133 of r²SCAN+rVV10's barriers to 0.008 eV on average (1% of their mean size), and 159 reaction energies to 0.012 eV (1%). A finer k-mesh moved such values by under 0.01 eV on average (under 1%), and by 0.17 eV at most.", "Energies are electronic ones, extrapolated to no smearing, with no zero-point, thermal or entropy terms and no spin–orbit coupling. They hold for this slab and coverage, and the slab's size wasn't varied for this case."], "doubts": ["Some of these results are doubtful; see the notes after them."], "reacting_bonds": {"site_and_mechanism": "at an OH bonded to two Al, with that group's own hydrogen", "bonds_to_form": ["H135–N169", "Si155–O114"], "bonds_to_break": ["O114–H135"], "bonds_free_to_break_or_stay": ["Si155–N169"]}, "outcome": "No saddle was found. The path rose to a shallow minimum 1.91 eV above its start. So as far as it was followed, the step needs only the rise to the path's end. The rest of the way to the gas wasn't calculated.", "values": [{"quantity": "rise with no saddle", "definition": "The energy of the path's end less that of the adsorbed complex. r²SCAN+rVV10 found no saddle on the way. The other methods didn't test for one.", "eV": {"r²SCAN+rVV10": 2.01, "HSE06-D3(BJ)": 2.06, "rev-vdW-DF2": 2.01, "RPBE": 2.74, "ωB97M-V": 1.99}, "agreement": "The slab's 4 methods with dispersion span 0.07 eV, or 3% of r²SCAN+rVV10's value.", "zero_point_term_to_add_eV": {"r²SCAN+rVV10": 0.01}}, {"quantity": "largest rise", "definition": "Each method's own largest rise from one state to a later one, between the reactants and the products, among the states that it calculated. In r²SCAN+rVV10 it's from the adsorbed complex to the path's end.", "eV": {"r²SCAN+rVV10": 2.01, "HSE06-D3(BJ)": 2.06, "rev-vdW-DF2": 2.01, "RPBE": 3.03, "ωB97M-V": 1.99}, "agreement": "The slab's 4 methods with dispersion span 0.07 eV, or 3% of r²SCAN+rVV10's value.", "zero_point_term_to_add_eV": {"r²SCAN+rVV10": 0.01}}, {"quantity": "adsorption energy", "definition": "The energy of the adsorbed complex less that of the reactants apart. It's negative where the gas binds, before it reacts. Only places near the reacting sites were searched.", "eV": {"r²SCAN+rVV10": -0.82, "HSE06-D3(BJ)": -0.91, "rev-vdW-DF2": -0.73, "RPBE": 0.29, "ωB97M-V": -0.87}, "agreement": "The slab's 4 methods with dispersion agree on the sign, and span 0.18 eV, or 22% of r²SCAN+rVV10's value. RPBE, without dispersion, has the opposite sign to r²SCAN+rVV10."}, {"quantity": "reaction energy", "definition": "The energy of the products apart less that of the reactants apart. It's negative where the step releases energy. The surface after was relaxed from this path's end, and may not be in its lowest form.", "eV": {"r²SCAN+rVV10": -0.56, "HSE06-D3(BJ)": -0.66, "rev-vdW-DF2": -0.44, "RPBE": 0.33, "ωB97M-V": -0.62}, "agreement": "The slab's 4 methods with dispersion agree on the sign, and span 0.22 eV, or 39% of r²SCAN+rVV10's value. RPBE, without dispersion, has the opposite sign to r²SCAN+rVV10."}, {"quantity": "reaction energy before anything leaves", "definition": "The energy of the path's end less that of the reactants apart.", "eV": {"r²SCAN+rVV10": 1.2, "HSE06-D3(BJ)": 1.15, "rev-vdW-DF2": 1.28, "RPBE": 3.03, "ωB97M-V": 1.13}, "agreement": "The slab's 4 methods with dispersion agree on the sign, and span 0.15 eV, or 13% of r²SCAN+rVV10's value. RPBE, without dispersion, has the same sign as r²SCAN+rVV10."}, {"quantity": "desorption energy of what leaves", "definition": "The energy of the products apart less that of the path's end. It includes the surface's relaxation afterwards, and no barrier to it was searched for.", "eV": {"r²SCAN+rVV10": -1.76, "HSE06-D3(BJ)": -1.81, "rev-vdW-DF2": -1.72, "RPBE": -2.7, "ωB97M-V": -1.75}, "agreement": "The slab's 4 methods with dispersion agree on the sign, and span 0.09 eV, or 5% of r²SCAN+rVV10's value. RPBE, without dispersion, has the same sign as r²SCAN+rVV10."}], "notes": ["A separate search over sites and conformers found no product of this equation alone that lies more than 0.05 eV below this path's."], "states": {"about": "All of these are r²SCAN+rVV10's, unless a key names another method. An atom's number is its place in the cell, and a bonded neighbour is any atom within about 1.3 times the sum of the covalent radii, which at a saddle can be a mere contact. Energies count from the surface before the step, with any arriving gas far away. Stiff vibrations are the harmonic ones above 1300 cm⁻¹, of the atoms around the reacting bonds alone. A slab's gap and edges are those of the whole thin slab at its k-points, surface states and underside included, so they aren't the material's own. Where a molecule has no bound empty level, its LUMO is a state of its box. The dipole is the whole cell's, and is positive where its positive end is on top.", "in_order": [{"state": "the surface before the step", "is": "a minimum", "lengths_Å": {"O114–H135": 0.96}, "stiff_vibrations_per_cm": [3839], "bonded_neighbours_Å": {"O114": "H135 0.96, Al110 1.83, Al100 1.94", "H135": "O114 0.96"}, "bader_charges_e": {"O114": -1.43, "H135": 0.57}, "gap_eV": {"r²SCAN+rVV10": 5.0, "HSE06-D3(BJ)": 5.69}, "band_edges_from_the_vacuum_eV": {"r²SCAN+rVV10": {"highest_filled": -5.57, "lowest_empty": -0.57}, "HSE06-D3(BJ)": {"highest_filled": -6.32, "lowest_empty": -0.63}}, "dipole_e_Å": 0.84}, {"state": "the arriving gas", "is": "a molecule of SiC₅H₁₅N", "lengths_Å": {"Si155–N169": 1.73}, "bonded_neighbours_Å": {"Si155": "N169 1.73, C160 1.87, C156 1.87, C164 1.88", "N169": "C170 1.45, C168 1.45, Si155 1.73"}, "bader_charges_e": {"Si155": 3.02, "N169": -1.51}, "homo_lumo_gap_eV": {"r²SCAN+rVV10": 4.76, "HSE06-D3(BJ)": 5.13}}, {"state": "the adsorbed complex", "is": "a minimum off the path, the lowest that was found with the gas whole, which may lie at another site", "energy_eV": -0.82, "lengths_Å": {"Si155–N169": 1.76, "N169–H143": 2.01, "C170–H143": 2.49}, "stiff_vibrations_per_cm": [3827], "bonded_neighbours_Å": {"H143": "O123 0.97", "Si155": "N169 1.76, C160 1.86, C156 1.87, C164 1.88", "N169": "C170 1.46, C168 1.46, Si155 1.76", "C170": "H174 1.09, H176 1.09, H175 1.10, N169 1.46"}, "bader_charges_e": {"H143": 0.6, "Si155": 3.0, "N169": -1.48, "C170": 0.37, "sum over the atoms from the gas": 0.02}, "gap_eV": {"r²SCAN+rVV10": 4.63, "HSE06-D3(BJ)": 5.19}, "dipole_e_Å": 0.88}, {"state": "the path's start", "is": "a minimum", "energy_eV": -0.71, "lengths_Å": {"H135–N169": 2.23, "Si155–O114": 3.93, "O114–H135": 0.97, "Si155–N169": 1.75}}, {"state": "the path's end", "is": "a minimum", "energy_eV": 1.2, "lengths_Å": {"H135–N169": 1.02, "Si155–O114": 1.97, "O114–H135": 2.22, "Si155–N169": 1.93}, "stiff_vibrations_per_cm": [1338, 1369, 3341], "bonded_neighbours_Å": {"O114": "Al110 1.81, Al100 2.11, Si155 1.97", "H135": "N169 1.02", "Si155": "C160 1.90, C156 1.91, C164 2.02, N169 1.93, O114 1.97", "N169": "H135 1.02, C168 1.47, C170 1.48, Si155 1.93"}, "bader_charges_e": {"O114": -1.66, "H135": 0.5, "Si155": 2.98, "N169": -1.29}, "gap_eV": {"r²SCAN+rVV10": 4.12, "HSE06-D3(BJ)": 4.63}, "dipole_e_Å": 0.52}, {"state": "the surface after the step", "is": "a minimum", "lengths_Å": {"Si155–O114": 1.66}, "bonded_neighbours_Å": {"O114": "Si155 1.66, Al110 1.84, Al100 2.02", "Si155": "O114 1.66, C164 1.87, C160 1.88, C156 1.88"}, "bader_charges_e": {"O114": -1.7, "Si155": 3.05}, "gap_eV": {"r²SCAN+rVV10": 5.13, "HSE06-D3(BJ)": 5.84}, "band_edges_from_the_vacuum_eV": {"r²SCAN+rVV10": {"highest_filled": -5.9, "lowest_empty": -0.77}, "HSE06-D3(BJ)": {"highest_filled": -6.66, "lowest_empty": -0.82}}, "dipole_e_Å": 0.59}, {"state": "the leaving gas", "is": "a molecule of C₂H₇N", "lengths_Å": {"H135–N169": 1.01}, "stiff_vibrations_per_cm": [1477, 3515], "bonded_neighbours_Å": {"H135": "N169 1.01", "N169": "H135 1.01, C170 1.45, C168 1.45"}, "bader_charges_e": {"H135": 0.34, "N169": -1.03}, "homo_lumo_gap_eV": {"r²SCAN+rVV10": 5.14, "HSE06-D3(BJ)": 5.59}}]}, "structures": {"about": "Positions in Å of the reacting groups and the atoms that hold them, with the vacuum along +z. The slab is periodic in its plane, so two bonded atoms may be printed a cell apart. The minima and saddles are r²SCAN+rVV10's.", "the path's start": "Al100 1.80 5.22 11.41; Al110 2.67 7.81 11.73; O114 1.56 6.70 12.61; H135 1.90 6.40 13.47; Si155 2.44 7.66 16.32; C156 3.71 8.90 15.73; H157 3.51 9.17 14.69; H158 3.63 9.82 16.32; H159 4.74 8.55 15.82; C160 0.73 8.22 15.82; H161 0.63 9.30 15.91; H162 -0.06 7.77 16.44; H163 0.56 7.93 14.78; C164 2.56 7.50 18.18; H165 1.86 6.76 18.57; H166 2.34 8.45 18.68; H167 3.56 7.20 18.49; C168 4.05 5.55 15.64; N169 2.73 6.13 15.52; C170 1.70 5.11 15.70; H171 4.83 6.29 15.47; H172 4.17 4.76 14.89; H173 4.23 5.09 16.63; H174 0.71 5.52 15.51; H175 1.72 4.66 16.70; H176 1.86 4.32 14.96", "the path's end": "Al100 1.81 5.25 11.47; Al110 2.63 7.77 11.86; O114 1.67 6.72 12.98; H135 1.86 4.72 13.93; Si155 1.71 6.87 14.95; C156 3.22 8.02 15.07; H157 3.43 8.68 14.24; H158 3.04 8.64 15.95; H159 4.11 7.43 15.32; C160 -0.05 7.56 15.17; H161 0.05 8.63 15.39; H162 -0.49 7.13 16.07; H163 -0.74 7.42 14.35; C164 1.85 6.74 16.96; H165 1.20 6.02 17.46; H166 1.55 7.72 17.35; H167 2.87 6.57 17.34; C168 2.96 4.35 15.59; N169 1.78 4.94 14.93; C170 0.54 4.31 15.41; H171 3.86 4.85 15.23; H172 3.03 3.29 15.33; H173 2.88 4.46 16.66; H174 -0.31 4.77 14.90; H175 0.44 4.44 16.48; H176 0.56 3.24 15.17"}, "notes_on_the_results": {"doubts": ["The products apart lie below the path's end, so the surface or the molecule has rearranged, and the desorption energy is no plain binding energy.", "Another proposed path, which might be lower, came to nothing in DFT. The path has a hump, at which no saddle was found.", "At the path's end what is to leave is still bonded to an overfull atom (Si155–N169). No sound way on from there was found, so a higher saddle may follow."]}, "run_times": ["search for the step's paths with the learned potential PET-MAD and D3(BJ), 2 runs (176 atoms): 7,608 to 11,792 s each on 16 vCPUs (AMD EPYC).", "first guesses at the step's saddles with the learned potential PET-MAD and D3(BJ), 2 runs (176 atoms): 405 to 540 s each on 16 vCPUs (Intel Xeon).", "searches for saddles and their ends with a learned potential, and not DFT, 6 runs (176 atoms): 45 to 265 s each on one shared H100.", "turning groups about their bonds, with no energies, 2 runs: 3 to 4 s each on 4 vCPUs (AMD EPYC, Intel Xeon).", "relaxations with a learned potential, and not DFT, 3 runs (166 to 176 atoms): 24 to 29 s each on one shared H100.", "checks of the proposed structures with the learned potential PET-MAD and D3(BJ), 3 runs (176 atoms): 102 to 178 s each on 8 vCPUs (Intel Xeon).", "r²SCAN+rVV10 relaxation in our DFT code, with the learned potential PET-MAD choosing the steps, 14 runs (154 to 176 atoms): 34 to 116 s each on 16 vCPUs (AMD EPYC, Intel Xeon).", "r²SCAN+rVV10 single point in our DFT code, with a search for lower electronic states, 16 runs (154 to 176 atoms): 48 to 97 s each on 16 vCPUs (AMD EPYC, Intel Xeon).", "r²SCAN+rVV10 relaxation of a molecule in our DFT code, with the learned potential PET-MAD choosing the steps, 4 runs (10 to 22 atoms): 26 to 39 s each on 8 vCPUs (AMD EPYC).", "r²SCAN+rVV10 single point of a molecule in our DFT code, with a search for lower electronic states, 4 runs (10 to 22 atoms): 23 to 52 s each on 8 vCPUs (AMD EPYC).", "r²SCAN+rVV10 search for saddles and their ends in our DFT code, with the learned potential PET-MAD choosing the steps, 3 runs (176 atoms): 1,198 to 8,948 s each on 16 vCPUs (AMD EPYC).", "search for the lowest product with the learned potential PET-MAD and D3(BJ) (176 atoms): 806 s on 16 vCPUs (AMD EPYC).", "rev-vdW-DF2 single point of a molecule in our DFT code, with a search for lower electronic states, 3 runs (10 to 22 atoms): 20 to 30 s each on 8 vCPUs (AMD EPYC).", "RPBE single point of a molecule in our DFT code, with a search for lower electronic states, 3 runs (10 to 22 atoms): 7 to 18 s each on 8 vCPUs (AMD EPYC).", "HSE06-D3(BJ) single point of a molecule in our DFT code, with a search for lower electronic states (22 atoms): 15 s on one H200.", "ωB97M-V single point of a molecule in our DFT code, with a search for lower electronic states (22 atoms): 19 s on one H200.", "HSE06-D3(BJ) single point of a molecule in our DFT code, with a search for lower electronic states, 2 runs (10 atoms): 24 to 29 s each on 8 vCPUs (AMD EPYC).", "ωB97M-V single point of a molecule in our DFT code, with a search for lower electronic states, 2 runs (10 atoms): 40 to 57 s each on 8 vCPUs (AMD EPYC).", "rev-vdW-DF2 single point in our DFT code, with a search for lower electronic states, 3 runs (154 to 176 atoms): 30 to 70 s each on 16 vCPUs (AMD EPYC).", "RPBE single point in our DFT code, with a search for lower electronic states, 3 runs (154 to 176 atoms): 27 to 39 s each on 16 vCPUs (AMD EPYC).", "HSE06-D3(BJ) single point in our DFT code, with a search for lower electronic states (154 atoms): 18 s on one H100.", "ωB97M-V single point in our DFT code, with a search for lower electronic states (154 atoms): 21 s on one H200.", "HSE06-D3(BJ) single point in our DFT code, with a search for lower electronic states, 2 runs (166 to 176 atoms): 20 to 21 s each on one H200.", "ωB97M-V single point in our DFT code, with a search for lower electronic states, 2 runs (166 to 176 atoms): 23 to 29 s each on one H100.", "r²SCAN+rVV10 force constants by finite differences in our DFT code, 7 runs (154 to 176 atoms): 274 to 885 s each on 16 vCPUs (AMD EPYC).", "r²SCAN+rVV10 force constants by finite differences in our DFT code, 3 runs (10 to 22 atoms): 73 to 278 s each on 8 vCPUs (AMD EPYC).", "rev-vdW-DF2 single points on 3 structures in our DFT code, with a search for lower electronic states (176 atoms): 110 s on 16 vCPUs (AMD EPYC).", "RPBE single points on 3 structures in our DFT code, with a search for lower electronic states (176 atoms): 139 s on 16 vCPUs (AMD EPYC).", "HSE06-D3(BJ) single points on 3 structures in our DFT code, with a search for lower electronic states (176 atoms): 48 s on one H200.", "ωB97M-V single points on 3 structures in our DFT code, with a search for lower electronic states (176 atoms): 66 s on one H200."]}